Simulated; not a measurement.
{"formula": "Nb6Mo3Rh", "space_group": "P2_1/m", "property": "Bader charges", "method": {"name": "r²SCAN, with Bader's analysis of the density", "program": "our DFT code", "known_error": "In our tests on over 100 crystals, our DFT code's and VASP's mean charges of an element differed by 0.01 e in the median, and by about 0.3 e at most, in perchlorates, where our DFT code's match a calculation with all the electrons."}, "notes": ["Sites are numbered by element in the order of the structure's list, and are given only where an element's atoms differ by 0.05 e or more.", "A Bader charge is not an oxidation state: in a salt it's usually smaller, and in an alloy it also counts how the atoms share the space.", "Our own script averages the atoms' charges, and gives any maximum of the density on a bond between two like atoms of a non-metal or metalloid to those atoms.", "Electrons between the atoms, as in an electride, count as an atom's unless the density has a maximum there."], "values": {"mean_charges_e": {"Nb": 0.53, "Mo": -0.6, "Rh": -1.37}, "charges_of_unlike_sites_e": {"Nb1": 0.56, "Nb2": 0.73, "Nb3": 0.14, "Nb4": 0.49, "Nb5": 0.72, "Nb6": 0.55, "Mo1": -0.57, "Mo2": -0.66, "Mo3": -0.59}, "mean_basin_volumes_Å3": {"Nb": 15.5, "Mo": 18.4, "Rh": 19.9}}, "structure": {"cell": {"a": 7.893, "b": 4.57, "c": 9.663, "beta": 105.82}, "sites": [["Nb", "2e", 0.0457, 0.25, 0.3981], ["Nb", "2e", 0.2489, 0.25, 0.9966], ["Nb", "2e", 0.3511, 0.25, 0.2951], ["Nb", "2e", 0.4458, 0.25, 0.5995], ["Nb", "2e", 0.6537, 0.25, 0.1991], ["Nb", "2e", 0.857, 0.25, 0.8037], ["Mo", "2e", 0.1537, 0.25, 0.7023], ["Mo", "2e", 0.7481, 0.25, 0.5013], ["Mo", "2e", 0.9475, 0.25, 0.0994], ["Rh", "2e", 0.5503, 0.25, 0.9011]], "relaxed_in": "r²SCAN", "starting_structure": "a calculated one from the Alexandria database"}, "ground_state": {"method": "r²SCAN", "program": "our DFT code", "energy_above_hull_meV_per_atom": 21, "magnetic_order": "none"}, "run_times": {"this_property": ["Our DFT code, r²SCAN single point with Bader charges (20 atoms, 270 k-points): 25 s on 16 vCPUs (AMD EPYC)."]}}